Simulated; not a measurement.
{"formula": "C35H24Cu2N2O14", "space_group": "P-1", "property": "effective masses", "method": {"name": "r²SCAN+rVV10 without spin–orbit coupling or phonons, as the bare bands' conductivity masses, averaged over each edge's carriers at 300 K", "program": "The DFT code and BoltzTraP2 26.3.1"}, "notes": ["A carrier's mass is the harmonic mean over directions.", "The distance to the next band is the least at one k-point, among the states within 0.1 eV of the edge.", "The moments are held in their order, which a real crystal may have lost at 300 K. Another order, even of nearly the same energy, can halve or double a heavy mass.", "Values are capped at 50 mₑ. A heavier mass is only rough, and the interpolation's noise can make it far too light.", "Coordinates of k are in the reciprocal axes of the conventional cell.", "The remaining notes are on the crystal's structure and ground state.", "r²SCAN binds monovalent Cu in oxides too weakly against divalent Cu and the metal, by about 0.1 eV for each Cu atom in our test against measurement. So it makes Cu₂O unstable against CuO and Cu, though the real one is stable.", "Without a U, the gap in r²SCAN+rVV10 of a compound with moments on an open d shell can be several times too narrow.", "r²SCAN+rVV10 can choose the wrong magnetic order, or give one to a crystal that really has none."], "caution": "Some of these results are doubtful; see the notes after them.", "values": {"electron_mass_mₑ": "over 50", "electron_masses_by_direction_mₑ": {"at 12° from the normal to the ac plane": "over 50", "at 19° from a": "over 50", "at 19° from the normal to the ab plane": "over 50"}, "electron_density_of_states_mass_mₑ": 18, "effective_density_of_conduction_states_at_300_K_per_cm3": 1.9e+21, "conduction_bottom_at": "zone-boundary point k = (0, 0.5, 0.5)", "distance_to_the_next_conduction_band_of_its_spin_eV": 0.84, "hole_mass_mₑ": 3.4, "hole_masses_by_direction_mₑ": {"along a": 1.1, "at 11° from the normal to the ac plane": "over 50", "normal to the ab plane": "over 50"}, "hole_density_of_states_mass_mₑ": 7.6, "effective_density_of_valence_states_at_300_K_per_cm3": 5.2e+20, "valence_top_at": "zone-boundary point k = (0.5, 0.5, 0.5)", "distance_to_the_next_valence_band_of_its_spin_eV": 0.56}, "structure": {"cell": {"a": 9.475, "b": 10.035, "c": 10.865, "alpha": 70.62, "beta": 66.12, "gamma": 63.01}, "sites": [["N", "2i", 0.148, 0.4853, 0.5073], ["H", "2i", 0.0096, 0.6026, 0.6681], ["H", "2i", -0.0011, 0.8923, 0.6259], ["H", "2i", 0.0631, 0.7084, 0.2624], ["H", "2i", 0.1842, 0.8553, 0.3021], ["H", "2i", 0.2164, 0.0888, 0.1456], ["H", "2i", 0.2638, 0.3715, 0.3445], ["H", "2i", 0.2424, 0.1996, 0.6913], ["H", "2i", 0.2522, 0.2194, 0.9043], ["H", "2i", 0.3678, 0.6668, 0.0882], ["H", "2i", 0.3897, 0.0794, 0.2714], ["H", "2i", 0.4231, 0.9514, 0.6146], ["H", "2i", 0.4033, 0.7964, 0.8452], ["Cu", "2i", 0.3748, 0.4848, 0.5029], ["C", "1a", 0, 0, 0], ["C", "2i", 0.004, 0.5571, 0.5933], ["C", "2i", 0.0516, 0.9, 0.3176], ["C", "2i", 0.0172, 0.1844, 0.7029], ["C", "2i", 0.0498, 0.9606, 0.6412], ["C", "2i", 0.1296, 0.5725, 0.9898], ["C", "2i", 0.1451, 0.4283, 0.414], ["C", "2i", 0.1881, 0.132, 0.6787], ["C", "2i", 0.2208, 0.9066, 0.6182], ["C", "2i", 0.2898, 0.9937, 0.6354], ["C", "2i", 0.3077, 0.1419, 0.0953], ["C", "2i", 0.3272, 0.215, 0.9599], ["C", "2i", 0.329, 0.7559, 0.5762], ["C", "2i", 0.405, 0.1371, 0.1654], ["C", "2i", 0.4448, 0.2834, 0.8934], ["C", "2i", 0.4575, 0.7216, 0.036], ["C", "2i", 0.4647, 0.3634, 0.7482], ["C", "2i", 0.478, 0.7941, 0.9002], ["O", "2i", 0.0278, 0.8863, 0.9726], ["O", "2i", 0.0947, 0.5985, 0.8912], ["O", "2i", 0.1641, 0.5472, 0.0885], ["O", "2i", 0.2591, 0.6836, 0.561], ["O", "2i", 0.3636, 0.3762, 0.6929], ["O", "2i", 0.4182, 0.5872, 0.3094], ["O", "2i", 0.483, 0.7109, 0.5586]], "relaxed_in": "r²SCAN+rVV10", "starting_structure": "a measured one from the Crystallography Open Database"}, "ground_state": {"method": "r²SCAN+rVV10", "program": "dft", "energy_above_hull_meV_per_atom": 213, "magnetic_order": "antiferromagnetic"}, "notes_on_the_results": {"notes": ["The conduction band comes within 0.02 eV of its bottom at the zone-boundary point k = (0.5, 0.5, 0.5) too.", "Electrons, whose edge lies at the zone-boundary point k = (0, 0.5, 0.5): 500 mₑ at 12° from the normal to the ac plane, 1100 at 19° from a and 2900 at 19° from the normal to the ab plane, with a harmonic mean of 910. Their band comes within 0.02 eV of that edge at the zone-boundary point k = (0.5, 0.5, 0.5), where the gap counts as direct. Their density-of-states mass, with all bands and valleys, is 17.6 mₑ. At the edge's own wavevector, the next band of its spin lies 0.84 eV higher. Among the states within 0.1 eV of the edge, that vertical distance is no smaller.", "Holes, whose edge lies at the zone-boundary point k = (0.5, 0.5, 0.5): 1.14 mₑ along a, 2200 at 11° from the normal to the ac plane and over 100000 normal to the ab plane, with a harmonic mean of 3.42. Their density-of-states mass, with all bands and valleys, is 7.56 mₑ. At the edge's own wavevector, the next band of its spin lies 0.66 eV lower. Among the states within 0.1 eV of the edge, that vertical distance falls to about 0.56 eV.", "HSE06 puts the conduction bottom at zone-boundary point k = (0.5, 0.5, 0), so the electrons' masses may differ from these.", "HSE06 puts the valence top at zone-boundary point k = (0.5, 0.5, 0), so the holes' masses may differ from these.", "The gap of these bands, 1.31 eV, is well under HSE06's, 3.98, but HSE06 can overstate the gaps of such compounds, so either may be the nearer."], "on_the_method": {"known_error": "We have no test on magnets or on bands as narrow as its electrons' and holes', whose masses depend strongly on the functional, and whose real carriers often hop as small polarons."}}, "run_times": {"this_property": ["r²SCAN+rVV10 single point with band energies, 5 runs (77 atoms, 48 k-points, spin-polarised): from 74 s (bands at 1 k-point) to 6.2 min (bands at 320 k-points) on 16 vCPUs (AMD EPYC), summing to 21 min.", "BoltzTraP2, band interpolation and Boltzmann transport (77 atoms, 4 bands, 276 irreducible k-points): 3 s on 4 vCPUs (AMD EPYC).", "Together these used 5.6 vCPU-hours."]}}